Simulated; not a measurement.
{"formula": "YbNi2", "space_group": "Fd-3m", "property": "electron–phonon coupling and superconductivity", "method": {"name": "An attempt at harmonic phonons and their coupling to the electrons by linear response in r²SCAN, without spin–orbit coupling, and then at the isotropic Eliashberg equations, with an assumed μ* of 0.13, the conventional value (arXiv:cond-mat/9604124), which we take at the phonons' root mean square energy", "program": "dft", "known_error": "In our tests on 39 superconductors it gave 0.3 to 5.5 times the measured transition temperature, and typically 1.3 times, on 20 its λ was typically 1.5 times the value inferred from experiment, and a few metals that hardly superconduct, or don't, got transitions of up to 12 K, but no crystal in those tests has f electrons among its bands."}, "notes": ["r²SCAN treats the f electrons of Yb as ordinary band electrons, which is wrong where they are nearly localised. Their repulsion, which is left out, makes them heavier, and can break pairs or bind them without phonons, so the real heat capacity and transition may be quite different. Spin–orbit coupling is left out, which may matter with Yb.", "The remaining notes are on the crystal's structure and ground state.", "r²SCAN binds trivalent Yb too weakly, by about 0.6 eV for each Yb atom beyond its usual error, and divalent YbCl₂ by 0.4, in our tests against measurement. It also puts Yb's filled 4f levels too high, which narrows the gap of a compound of divalent Yb or closes it."], "caution": "Some of these results are doubtful; see the notes after them.", "structure": {"origin_choice": 2, "cell": {"a": 7.051}, "sites": [["Yb", "8a", 0.125, 0.125, 0.125], ["Ni", "16d", 0.5, 0.5, 0.5]], "relaxed_in": "r²SCAN", "starting_structure": "a measured one from the Crystallography Open Database"}, "values": {"electron_phonon_coupling_lambda": null, "superconducting_temperature_K": null}, "measured": ["The measured Sommerfeld coefficient is 573 mJ/K² per mole of formula units, at a low temperature (quoted by Olicón et al., arXiv:1806.08881, 2018).", "A measured coefficient includes the enhancement of the electrons' mass by phonons and by spin fluctuations."], "ground_state": {"method": "r²SCAN", "program": "dft", "energy_above_hull_meV_per_atom": 0, "magnetic_order": "ferromagnetic"}, "notes_on_the_results": {"notes": ["No value is given. The ground state has moments, which a run in PBEsol didn't keep, and this calculation is of the crystal without them.", "The run's numbers follow all the same. They may be far off.", "The DFT code relaxed the crystal again in r²SCAN, where its volume is 0.2% smaller. Linear response gave its harmonic phonons and their coupling to the electrons, on a mesh that stands for a supercell 12 Å wide. The electrons' smearing of 0.4 eV, with which the phonons were calculated, can hide a weak charge-density wave. For the sums over the Fermi surface, the phonons and their coupling were interpolated onto a much denser mesh.", "Coupling: λ = 0.23, with 1.81 states per eV per atom at r²SCAN's Fermi level. The phonons that couple have a logarithmic mean of 17.5 meV and a root mean square of 20.1 meV, so λ⟨ω²⟩ = 93 meV². That product goes inversely as the mass of the atoms that move, so it weighs light atoms most, and compares the strength of scattering only between crystals of like masses. The highest phonon is 32.8 meV.", "Phonons under 20.6 meV give half of λ. By wavevector, the 47% of the zone that couples most strongly gives half. The three lowest of the 18 branches give 16%. By the atoms that move, Yb gives 0.07 and Ni gives 0.16.", "Transition: the isotropic Eliashberg equations give none down to 0.1 K with an assumed repulsion of μ* = 0.13, or even 0.10.", "The coupling makes the electrons 1 + λ = 1.23 times as heavy, and with that their heat capacity over the temperature is γ = 15.73 mJ/(mol K²) per formula unit. The bands alone give a plasma energy of E = 3.5 eV and a Fermi speed of v = 0.19 × 10⁶ m/s, in the mean over directions. With no isotropic transition, no gap, penetration depth or coherence length is given.", "With an eighth of the points on the mesh for the Fermi surface, λ comes out 4% higher. The full mesh's density of states is within 3% of the converged one. The phonons' own mesh wasn't refined. At q = (0.5, 0.5, 0.5) in the reciprocal axes of the cell that is given, where a distortion would double the primitive cell, the phonons are merely interpolated, so an instability there could be missed.", "The remaining notes are on the crystal's structure and ground state.", "Learned potentials relaxed some other structures of this formula and put them higher, and DFT didn't calculate them, so one may still be lower.", "DFT often gives a metal weak moments that the real one lacks, so this one's may not be real.", "Spin–orbit coupling takes the ground state's density of states at the Fermi level from 1.66 to 2.73 per eV per atom. So large a change may come from a sharp peak, and is then unreliable."]}, "run_times": {"this_property": ["r²SCAN single point, 2 runs (6 atoms): 6 s (5×5×5 k-mesh) and 8 s (1,024 k-points) on 4 vCPUs (AMD EPYC).", "r²SCAN relaxation (6 atoms, 432 k-points, 5 steps): 10 s on 4 vCPUs (AMD EPYC).", "r²SCAN DFPT electron–phonon coupling with its ground state, Boltzmann resistivity and Eliashberg equations (6 atoms, 432 k-points, 16-point q-mesh, 8,192-point fine k- and q-mesh): 32 min on 16 vCPUs (AMD EPYC).", "Together these used 8.5 vCPU-hours."]}}